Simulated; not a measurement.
{"material": "amorphous Ge₈₂Zn₁₃Si₅ oxide", "family": "optical oxide films and glasses", "design": {"base": "Ge", "second": "Zn", "second_percent": 13, "third": "Si", "third_percent": 5, "fourth": null, "fourth_percent": 0}, "nominal_atomic_percent": {"Ge": 28.57, "O": 65.16, "Si": 1.74, "Zn": 4.53}, "method": "One cell of this glass, which learned potentials quenched from the melt and DFT then relaxed. One cell's values scatter about the glass's. Springs kept the hot anions from pairing. So fast a quench leaves more disorder than a real glass has, and the composition may really crystallise or unmix. VASP then calculated the cells in r²SCAN+rVV10 at one k-point, without spin. A cell counts as relaxed if no force is over 0.15 eV/Å. A learned potential proposes how the ions follow a strain or a field, and directions in which it slides are pinned. That can leave one cell's modulus a fifth too high. The moduli are Voigt's averages, an upper bound. Neighbours are counted within 1.32 times the cation's usual distance to its three nearest anions, and their means are over the cations. The mean bond length averages each kind of bond's median. The formation energy is from the elements' crystals and molecules, whose runs had their own cutoff and k-meshes, with no correction. The electrons' responses are plain r²SCAN's. The spectrum is of independent electrons on a finer mesh, with the empty bands raised by HSE06's shift. Tauc's line is fitted where α is 30,000 to 200,000 per cm, and no gap is given where it ends well below the cells' lowest transitions. The index is at 633 nm, from ε∞ in a finite field, with that spectrum's dispersion.", "check_against_measurements": {"summary": "Against measurements on dense films and bulk glasses of oxides and oxynitrides, this method's mean error, and its root-mean-square error in a change, were: density 1% low and 5% (45 cases); Young's modulus 18% low and 21% (29 cases); index 1% high and 3% (34 cases); dielectric constant κ 3% low and 37% (76 cases); Tauc gap 13% low and 23% (31 cases, and 1 with no value). Over amorphous materials of all sorts, they were 1% high and 2% for 50 bond lengths, and 1% high and 13% for 53 coordination numbers. No formation energy or thermal conductivity was compared.", "properties": {"density": {"bar": "met", "least_change_taken_as_resolved": "12%"}, "Young's modulus": {"bar": "missed, with an error in a change of 21% (23% among films), against a bar of 11% and 64% for predicting no change", "least_change_taken_as_resolved": "26%"}, "refractive index": {"bar": "missed, with an error in a change of 4.1% among films, against a bar of 3.5% and 19% for predicting no change", "least_change_taken_as_resolved": "7%"}, "dielectric constant κ": {"bar": "missed, with an error in a change of 37% (45% among films), against a bar of 15% and 90% for predicting no change", "least_change_taken_as_resolved": "57%"}, "Tauc gap": {"bar": "missed, with an error in a change of 23%, against a bar of 9% and 39% for predicting no change", "least_change_taken_as_resolved": "26%"}, "mean bond length": {"bar": "missed, with an error in a change of 2.7% among films, against a bar of 2% and 22% for predicting no change", "least_change_taken_as_resolved": "4%"}, "mean coordination number": {"bar": "missed, with an error in a change of 13% (15% among films), against a bar of 10% and 69% for predicting no change", "least_change_taken_as_resolved": "17%"}}}, "atoms_in_the_cell": {"Ge": 28, "O": 64, "Si": 2, "Zn": 4}, "density_g_per_cm3": 3.877, "youngs_modulus_gpa": 51.57, "mean_coordination": 4.176, "mean_bond_length_angstrom": 1.786, "formation_energy_ev_per_atom": -1.764, "bulk_modulus_gpa": 38.444, "shear_modulus_gpa": 20.201, "failures": [], "structure_from_the_learned_potential": {"cubic_cell_side_angstrom": 11.378, "positions_angstrom": {"Ge": [[0.503, 2.765, 4.126], [6.058, 4.562, 9.219], [2.022, 1.885, 11.003], [7.317, 6.843, 5.69], [9.556, 10.693, 5.567], [4.784, 3.24, 3.043], [3.867, 4.371, 11.287], [9.662, 7.577, 8.09], [8.067, 1.942, 5.875], [11.197, 1.138, 1.551], [5.055, 7.209, 10.312], [0.144, 5.35, 4.12], [0.714, 9.285, 6.665], [0.435, 7.118, 1.578], [5.331, 1.074, 7.318], [5.527, 9.848, 8.967], [0.552, 10.896, 9.241], [7.36, 8.174, 0.763], [4.459, 5.405, 6.731], [3.116, 2.682, 5.588], [6.091, 0.372, 2.302], [7.942, 2.181, 9.035], [4.033, 10.846, 0.387], [2.388, 7.051, 5.351], [7.482, 4.47, 3.683], [8.978, 3.409, 0.864], [7.522, 9.201, 3.811], [9.542, 6.195, 10.904]], "O": [[8.767, 2.082, 7.475], [6.99, 10.841, 3.463], [8.411, 7.107, 7.004], [7.87, 4.233, 1.981], [10.555, 3.917, 4.526], [5.703, 4.581, 3.651], [1.701, 6.101, 1.12], [7.879, 3.378, 4.96], [0.791, 8.841, 1.766], [6.275, 6.265, 9.493], [6.427, 1.294, 5.995], [1.475, 10.012, 8.062], [7.201, 9.513, 8.889], [2.904, 9.559, 0.237], [11.061, 7.942, 7.126], [0.663, 2.379, 0.565], [8.037, 0.371, 9.469], [9.156, 0.914, 4.982], [1.352, 4.209, 3.358], [10.169, 11.274, 0.818], [0.911, 6.057, 5.501], [7.363, 8.082, 2.499], [2.64, 3.464, 10.476], [0.52, 9.764, 10.665], [8.606, 10.424, 7.011], [8.377, 2.419, 10.842], [9.873, 6.238, 9.198], [3.787, 1.75, 6.888], [3.639, 1.235, 0.175], [7.981, 6.658, 0.132], [1.397, 2.418, 5.607], [5.668, 8.142, 0.284], [7.619, 3.965, 8.862], [4.534, 8.409, 9.152], [8.22, 9.586, 0.293], [3.407, 6.779, 6.784], [3.612, 4.347, 5.635], [1.381, 0.035, 1.23], [6.672, 0.749, 0.708], [9.16, 9.471, 4.37], [6.686, 8.382, 5.125], [9.983, 4.64, 0.13], [10.295, 11.256, 8.86], [10.587, 7.408, 0.301], [6.108, 5.777, 6.342], [5.445, 3.714, 10.73], [4.648, 10.786, 2.012], [3.571, 2.339, 3.913], [6.047, 1.857, 8.782], [3.184, 6.79, 3.865], [5.092, 10.886, 10.362], [5.999, 2.024, 2.848], [4.957, 10.785, 7.608], [3.852, 6.062, 10.882], [0.335, 1.295, 3.265], [1.905, 8.72, 5.554], [10.92, 6.546, 3.0], [8.067, 5.997, 4.332], [4.64, 4.444, 8.193], [1.597, 0.869, 9.645], [9.759, 2.266, 1.87], [11.256, 10.582, 5.847], [3.885, 4.069, 1.685], [9.492, 8.972, 9.174]], "Si": [[1.376, 9.902, 0.706], [8.704, 10.413, 8.648]], "Zn": [[5.551, 1.603, 10.708], [8.453, 0.345, 0.122], [10.066, 9.364, 11.281], [2.744, 5.518, 2.59]]}}, "structure_relaxed_by_dft": {"cubic_cell_side_angstrom": 11.307, "positions_angstrom": {"Ge": [[0.423, 2.715, 4.127], [6.036, 4.54, 9.149], [2.01, 1.824, 10.982], [7.281, 6.797, 5.667], [9.538, 10.655, 5.492], [4.726, 3.232, 3.042], [3.818, 4.335, 11.191], [9.639, 7.531, 8.026], [8.032, 1.953, 5.824], [11.119, 1.115, 1.565], [4.964, 7.178, 10.224], [0.093, 5.308, 4.138], [0.746, 9.259, 6.573], [0.395, 7.077, 1.601], [5.298, 1.091, 7.274], [5.5, 9.784, 8.895], [0.569, 10.805, 9.181], [7.283, 8.119, 0.736], [4.43, 5.355, 6.684], [3.046, 2.659, 5.553], [6.083, 0.395, 2.347], [7.925, 2.175, 8.97], [4.075, 10.748, 0.408], [2.385, 6.999, 5.299], [7.415, 4.471, 3.648], [8.934, 3.381, 0.869], [7.502, 9.132, 3.791], [9.483, 6.155, 10.821]], "O": [[8.758, 2.093, 7.414], [7.012, 10.791, 3.484], [8.358, 7.01, 7.001], [7.8, 4.216, 1.949], [10.411, 3.881, 4.542], [5.635, 4.613, 3.591], [1.618, 6.02, 1.1], [7.759, 3.419, 4.98], [0.81, 8.788, 1.786], [6.188, 6.262, 9.374], [6.409, 1.265, 5.954], [1.504, 9.925, 8.001], [7.168, 9.415, 8.781], [2.929, 9.473, 0.24], [10.972, 7.936, 6.989], [0.645, 2.374, 0.59], [7.974, 0.358, 9.383], [9.144, 0.959, 4.911], [1.273, 4.154, 3.343], [10.097, 11.189, 0.812], [0.912, 6.0, 5.5], [7.316, 8.018, 2.475], [2.623, 3.392, 10.384], [0.541, 9.658, 10.595], [8.585, 10.359, 6.929], [8.376, 2.388, 10.768], [9.913, 6.201, 9.136], [3.743, 1.754, 6.858], [3.649, 1.207, 0.211], [7.891, 6.607, 0.063], [1.325, 2.41, 5.618], [5.583, 8.101, 0.279], [7.622, 3.972, 8.835], [4.444, 8.387, 9.073], [8.123, 9.545, 0.263], [3.392, 6.743, 6.746], [3.589, 4.316, 5.558], [1.39, 0.041, 1.182], [6.645, 0.826, 0.755], [9.162, 9.396, 4.316], [6.65, 8.346, 5.119], [9.948, 4.616, 0.149], [10.242, 11.189, 8.806], [10.458, 7.39, 0.349], [6.084, 5.706, 6.299], [5.431, 3.72, 10.683], [4.679, 10.685, 2.039], [3.489, 2.311, 3.87], [6.02, 1.892, 8.728], [3.166, 6.722, 3.805], [5.141, 10.82, 10.317], [5.971, 2.025, 2.956], [4.908, 10.731, 7.555], [3.763, 6.03, 10.801], [0.331, 1.218, 3.283], [1.929, 8.684, 5.456], [10.809, 6.53, 3.033], [8.044, 5.988, 4.291], [4.607, 4.374, 8.136], [1.612, 0.844, 9.589], [9.7, 2.258, 1.917], [11.244, 10.591, 5.779], [3.819, 4.011, 1.659], [9.456, 8.911, 9.124]], "Si": [[1.402, 9.817, 0.698], [8.661, 10.338, 8.572]], "Zn": [[5.517, 1.624, 10.658], [8.378, 0.329, 0.111], [9.993, 9.322, 11.225], [2.686, 5.434, 2.56]]}}, "run_times": ["melt and quench on the learned potential PET-MAD-S 1.6 (with VASP's single points, to correct its pressure), 6 runs (98 to 101 atoms): 7,226 to 8,231 s each on 4 vCPUs (AMD EPYC).", "r²SCAN+rVV10 relaxation in VASP, 6 runs (98 to 101 atoms): 859 to 4,723 s each on 16 vCPUs (AMD EPYC, Intel Xeon).", "r²SCAN response to a field in VASP, 4 runs (98 to 101 atoms): 2,285 to 3,985 s each on 16 vCPUs (AMD EPYC, Intel Xeon).", "r²SCAN+rVV10 force constants in VASP, 4 runs (98 to 101 atoms): 1,073 to 2,053 s each on 16 vCPUs (AMD EPYC, Intel Xeon).", "r²SCAN+rVV10 elastic constants in VASP, 6 runs (98 to 101 atoms): 1,996 to 3,787 s each on 16 vCPUs (AMD EPYC, Intel Xeon).", "HSE06 levels in VASP, 4 runs (98 to 101 atoms): 355 to 480 s each on 16 vCPUs (AMD EPYC, Intel Xeon).", "r²SCAN optical spectrum in VASP, 4 runs (98 to 101 atoms): 829 to 1,125 s each on 16 vCPUs (AMD EPYC, Intel Xeon).", "r²SCAN response to a field in VASP (again, by damped steps, as the Born charges had missed their sum rule) (100 atoms): 3,002 s on 16 vCPUs (Intel Xeon)."]}